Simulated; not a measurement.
{"formula": "C14H16Cl2GaNP2S2", "space_group": "P-1", "property": "electric field gradients and quadrupole couplings", "method": {"name": "r²SCAN+rVV10", "program": "dft", "known_error": "In our tests on 74 crystals, 83 quadrupole couplings of various elements lay typically 10% from the measured ones, and within 25% four times in five, though small ones can be far off."}, "notes": ["The gradients are for atoms at rest. Vzz is the tensor's principal value of largest size. A coupling is the size of eQVzz/h, for the isotope's tabulated quadrupole moment Q (Stone, IAEA, INDC(NDS)-0833, 2021). A site's number counts its element's sites in the structure's order.", "Our tests had no ²H, and no ¹⁴N in a molecule. Where water or a CH₃, NH₃ or NH₄ group turns, a measured coupling is an average, and can be far smaller.", "The remaining notes are on the crystal's structure and ground state.", "In a crystal of molecules, the gap in r²SCAN+rVV10 was typically 35 to 45% narrower than by G₀W₀ in our tests."], "caution": "Some of these results are doubtful; see the notes after them.", "values": {"sites": {"N": {"Vzz_1e21_V_per_m2": 5.88, "asymmetry": 0.68, "isotope": "14N", "quadrupole_coupling_size_MHz": 2.91, "highest_NQR_line_MHz": 2.67}, "H1": {"Vzz_1e21_V_per_m2": 2.9, "asymmetry": 0.06, "isotope": "2H", "quadrupole_coupling_size_MHz": 0.2, "highest_NQR_line_MHz": 0.153}, "H2": {"Vzz_1e21_V_per_m2": 2.86, "asymmetry": 0.06, "isotope": "2H", "quadrupole_coupling_size_MHz": 0.198, "highest_NQR_line_MHz": 0.151}, "H3": {"Vzz_1e21_V_per_m2": 2.77, "asymmetry": 0.02, "isotope": "2H", "quadrupole_coupling_size_MHz": 0.192, "highest_NQR_line_MHz": 0.145}, "H4": {"Vzz_1e21_V_per_m2": 2.78, "asymmetry": 0.06, "isotope": "2H", "quadrupole_coupling_size_MHz": 0.192, "highest_NQR_line_MHz": 0.147}, "H5": {"Vzz_1e21_V_per_m2": 2.77, "asymmetry": 0.01, "isotope": "2H", "quadrupole_coupling_size_MHz": 0.192, "highest_NQR_line_MHz": 0.145}, "H6": {"Vzz_1e21_V_per_m2": 2.79, "asymmetry": 0.02, "isotope": "2H", "quadrupole_coupling_size_MHz": 0.193, "highest_NQR_line_MHz": 0.146}, "H7": {"Vzz_1e21_V_per_m2": 2.78, "asymmetry": 0.01, "isotope": "2H", "quadrupole_coupling_size_MHz": 0.192, "highest_NQR_line_MHz": 0.145}, "H8": {"Vzz_1e21_V_per_m2": 2.83, "asymmetry": 0.06, "isotope": "2H", "quadrupole_coupling_size_MHz": 0.195, "highest_NQR_line_MHz": 0.149}, "H9": {"Vzz_1e21_V_per_m2": 2.77, "asymmetry": 0.01, "isotope": "2H", "quadrupole_coupling_size_MHz": 0.191, "highest_NQR_line_MHz": 0.144}, "H10": {"Vzz_1e21_V_per_m2": 2.81, "asymmetry": 0.04, "isotope": "2H", "quadrupole_coupling_size_MHz": 0.194, "highest_NQR_line_MHz": 0.147}, "H11": {"Vzz_1e21_V_per_m2": 2.83, "asymmetry": 0.05, "isotope": "2H", "quadrupole_coupling_size_MHz": 0.195, "highest_NQR_line_MHz": 0.149}, "H12": {"Vzz_1e21_V_per_m2": 2.78, "asymmetry": 0.01, "isotope": "2H", "quadrupole_coupling_size_MHz": 0.192, "highest_NQR_line_MHz": 0.145}, "H13": {"Vzz_1e21_V_per_m2": 2.86, "asymmetry": 0.05, "isotope": "2H", "quadrupole_coupling_size_MHz": 0.197, "highest_NQR_line_MHz": 0.15}, "H14": {"Vzz_1e21_V_per_m2": 2.87, "asymmetry": 0.05, "isotope": "2H", "quadrupole_coupling_size_MHz": 0.198, "highest_NQR_line_MHz": 0.151}, "H15": {"Vzz_1e21_V_per_m2": 2.86, "asymmetry": 0.07, "isotope": "2H", "quadrupole_coupling_size_MHz": 0.198, "highest_NQR_line_MHz": 0.152}, "H16": {"Vzz_1e21_V_per_m2": 2.9, "asymmetry": 0.05, "isotope": "2H", "quadrupole_coupling_size_MHz": 0.2, "highest_NQR_line_MHz": 0.153}, "Ga": {"Vzz_1e21_V_per_m2": 2.3, "asymmetry": 0.97, "isotope": "69Ga", "quadrupole_coupling_size_MHz": 9.53, "highest_NQR_line_MHz": 5.46}, "C1": {"Vzz_1e21_V_per_m2": 3.27, "asymmetry": 0.16}, "C2": {"Vzz_1e21_V_per_m2": 3.06, "asymmetry": 0.07}, "C3": {"Vzz_1e21_V_per_m2": 0.86, "asymmetry": 0.06}, "C4": {"Vzz_1e21_V_per_m2": 1.89, "asymmetry": 0.82}, "C5": {"Vzz_1e21_V_per_m2": 2.95, "asymmetry": 0.13}, "C6": {"Vzz_1e21_V_per_m2": 1.9, "asymmetry": 0.86}, "C7": {"Vzz_1e21_V_per_m2": 0.84, "asymmetry": 0.32}, "C8": {"Vzz_1e21_V_per_m2": 3.14, "asymmetry": 0.06}, "C9": {"Vzz_1e21_V_per_m2": 3.4, "asymmetry": 0.21}, "C10": {"Vzz_1e21_V_per_m2": 3.35, "asymmetry": 0.08}, "C11": {"Vzz_1e21_V_per_m2": 3.54, "asymmetry": 0.02}, "C12": {"Vzz_1e21_V_per_m2": 3.03, "asymmetry": 0.13}, "C13": {"Vzz_1e21_V_per_m2": 3.11, "asymmetry": 0.09}, "C14": {"Vzz_1e21_V_per_m2": 3.01, "asymmetry": 0.09}, "P1": {"Vzz_1e21_V_per_m2": 4.09, "asymmetry": 0.37}, "P2": {"Vzz_1e21_V_per_m2": 4.52, "asymmetry": 0.57}, "S1": {"Vzz_1e21_V_per_m2": -17.4, "asymmetry": 0.69, "isotope": "33S", "quadrupole_coupling_size_MHz": 29.3, "highest_NQR_line_MHz": 15.8}, "S2": {"Vzz_1e21_V_per_m2": -16.8, "asymmetry": 0.81, "isotope": "33S", "quadrupole_coupling_size_MHz": 28.1, "highest_NQR_line_MHz": 15.5}, "Cl1": {"Vzz_1e21_V_per_m2": 16.4, "asymmetry": 0.02, "Vzz_axis": "towards a neighbouring Ga", "isotope": "35Cl", "quadrupole_coupling_size_MHz": 32.4, "highest_NQR_line_MHz": 16.2}, "Cl2": {"Vzz_1e21_V_per_m2": 16.7, "asymmetry": 0.06, "Vzz_axis": "towards a neighbouring Ga", "isotope": "35Cl", "quadrupole_coupling_size_MHz": 33.1, "highest_NQR_line_MHz": 16.5}}}, "structure": {"cell": {"a": 9.305, "b": 9.764, "c": 10.809, "alpha": 86.21, "beta": 86.16, "gamma": 73.28}, "sites": [["N", "2i", 0.2347, 0.0607, 0.1181], ["H", "2i", 0.024, 0.2027, 0.4628], ["H", "2i", 0.1232, 0.324, 0.6159], ["H", "2i", 0.1456, 0.3851, 0.1674], ["H", "2i", 0.19, 0.8328, 0.4763], ["H", "2i", 0.1852, 0.4426, 0.0131], ["H", "2i", 0.2713, 0.0754, 0.8386], ["H", "2i", 0.2778, 0.2572, 0.824], ["H", "2i", 0.303, 0.5722, 0.5109], ["H", "2i", 0.3335, 0.3315, 0.1031], ["H", "2i", 0.3554, 0.8049, 0.0958], ["H", "2i", 0.3957, 0.3065, 0.6078], ["H", "2i", 0.4165, 0.1251, 0.9077], ["H", "2i", 0.4473, 0.4281, 0.3386], ["H", "2i", 0.4759, 0.5443, 0.1323], ["H", "2i", 0.4671, 0.0474, 0.2924], ["H", "2i", 0.4342, 0.8312, 0.5553], ["Ga", "2i", 0.147, 0.7551, 0.8372], ["C", "2i", 0.1426, 0.1945, 0.4597], ["C", "2i", 0.1989, 0.263, 0.5456], ["C", "2i", 0.2153, 0.3545, 0.0828], ["C", "2i", 0.2388, 0.1161, 0.3688], ["C", "2i", 0.2511, 0.7692, 0.4005], ["C", "2i", 0.2664, 0.8343, 0.2834], ["C", "2i", 0.2986, 0.1602, 0.8843], ["C", "2i", 0.3155, 0.6228, 0.4201], ["C", "2i", 0.3466, 0.7533, 0.1866], ["C", "2i", 0.3513, 0.2532, 0.5408], ["C", "2i", 0.3964, 0.5421, 0.3234], ["C", "2i", 0.3917, 0.1076, 0.3634], ["C", "2i", 0.4124, 0.6074, 0.2071], ["C", "2i", 0.4472, 0.1761, 0.4492], ["P", "2i", 0.1787, 0.0217, 0.2538], ["P", "2i", 0.1856, 0.1972, 0.0252], ["S", "2i", 0.0332, 0.756, 0.0287], ["S", "2i", 0.0489, 0.9541, 0.7144], ["Cl", "2i", 0.1571, 0.5579, 0.7451], ["Cl", "2i", 0.3778, 0.7619, 0.8553]], "relaxed_in": "r²SCAN+rVV10", "starting_structure": "a measured one from the Crystallography Open Database"}, "ground_state": {"method": "r²SCAN+rVV10", "program": "dft", "energy_above_hull_meV_per_atom": 105, "magnetic_order": "none"}, "notes_on_the_results": {"notes": ["By Löwdin's projections, Cl1's p orbital along the axis of Vzz holds 1.64 electrons, and the two across it 1.92 each on average; Cl2's p orbital along the axis of Vzz holds 1.63 electrons, and the two across it 1.92 each on average. These counts move charge from anions to cations, so they compare only between sites with like neighbours, and to about 0.03 electron. In our tests such counts followed large changes of a gradient, but not always those of about 10%.", "Where the asymmetry is near 1, Vzz's sign and axis say little.", "The remaining notes are on the crystal's structure and ground state.", "Its volume ends 6% smaller than in the measured structure from which it began. The calculation leaves out thermal and zero-point expansion."]}, "run_times": {"this_property": ["r²SCAN+rVV10 single point with electric field gradients (76 atoms, 48 k-points): 51 s on 16 vCPUs (Intel Xeon).", "r²SCAN+rVV10 single point (76 atoms, 48 k-points): 44 s on 16 vCPUs (AMD EPYC).", "Together these used 25 vCPU-minutes."]}}